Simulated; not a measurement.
{"formula": "LiTlO", "space_group": "R-3m", "property": "refractive index and optical absorption", "method": {"name": "r²SCAN+rVV10 by independent particles, moved to HSE06's gap, without excitons, local fields, phonons or spin–orbit coupling", "program": "dft", "known_error": "In our tests on 54 crystals with direct gaps over 1.2 eV, it missed the refractive index measured below the gap by 3% on average, while Abbe numbers were about a quarter too high, and absorption near the edge was often only half the measured."}, "notes": ["Local fields would lower the index and the absorption most for light polarised perpendicular to its layers. In our tests on four layered semiconductors, that index less the one within the layers was 0.2 to 0.6 too high, so a large birefringence may be half the real one, and a small one many times too small or of the wrong sign.", "The onsets share the error of HSE06's gap. In our tests on 150 semiconductors to which it gave 1 to 4 eV, HSE06 missed the measured gap by 0.3 eV on average, and was up to about 1 eV too narrow in ionic ones.", "Coordinates of k are in the reciprocal axes of the conventional cell.", "The remaining notes are on the crystal's structure and ground state.", "The gap in r²SCAN+rVV10 is typically 20 to 30% too narrow, by our tests."], "caution": "Some of these results are doubtful; see the notes after them.", "values": {"refractive_index_at_long_wavelengths": 2.72, "electronic_permittivity": 7.39, "refractive_index_at_589_nm": 3.24, "refractive_index_at_589_nm_by_polarisation": {"across c": 3.39, "along c": 2.92}, "birefringence_at_long_wavelengths": 0.214, "birefringence_at_589_nm": 0.475, "abbe_number": null, "onset_of_direct_absorption_at_1_per_μm_eV": 2.43, "onset_above_band_gap_eV": 0.32, "onset_of_direct_absorption_at_10_per_μm_eV": 2.46, "direct_absorption_at_589_nm_per_μm": 0, "efficiency_of_an_ideal_solar_cell_0.5_μm_thick_by_direct_absorption_percent": 11.8}, "structure": {"cell": {"a": 3.365, "c": 27.696}, "sites": [["Li", "6c", 0, 0, 0.1417], ["Tl", "6c", 0, 0, 0.3957], ["O", "6c", 0, 0, 0.2123]], "relaxed_in": "r²SCAN+rVV10", "starting_structure": "a calculated one from the Alexandria database"}, "ground_state": {"method": "r²SCAN+rVV10", "program": "dft", "energy_above_hull_meV_per_atom": 16, "magnetic_order": "none"}, "notes_on_the_results": {"notes": ["Every transition is moved up by 0.31 eV, which makes the least direct gap 2.43 eV, as in HSE06. The band gap in HSE06 is 2.11 eV, and without phonons nothing is absorbed between the two.", "The transition across r²SCAN+rVV10's least direct gap, at a point near k = (0, 0.44, 0.56), is allowed: its Kane energy 2|p|²/m is 2.45 eV, as a mean over polarisations (3.4 across c and 0.52 along c).", "Up to 9 eV, the mean ε₂, smoothed by 0.1 eV, has peaks of 12 at 3.1 eV, 7.8 at 5.0 eV and 7.2 at 5.8 eV.", "The mean index rises by 0.8068 from 656 to 486 nm, for an Abbe number of 2.8, which doesn't count, since the crystal absorbs at or near those wavelengths.", "Sunlight (AM1.5G) offers 12.2 mA/cm² above the band gap of 2.11 eV, of which a film 500 nm thick on a mirror, with no reflection at its front, absorbs 7.1 by direct transitions. With only the radiative loss of a perfect absorber with that gap, a film's efficiency would be 11.8%. With so indirect a gap a real film also absorbs with a phonon's help, as silicon does, and could be far more efficient.", "Spin–orbit coupling, which is left out, narrows the least direct gap by 0.08 eV, and may move the onsets by as much."]}, "run_times": {"this_property": ["HSE06 single point with band energies (6 atoms, 98 k-points, bands at 7 k-points): 11 s on 16 vCPUs (Intel Xeon).", "r²SCAN+rVV10 single point with independent-particle optics (6 atoms, 196 k-points, 42 bands, k·p interpolation between the k-points): 22 s on 4 vCPUs (Intel Xeon).", "r²SCAN+rVV10 single point with independent-particle optics (6 atoms, 196 k-points, 1 k-point for the optics, 10 empty bands): 11 s on 4 vCPUs (Intel Xeon).", "Together these used 5.1 vCPU-minutes."]}}